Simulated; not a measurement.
{"fragment": "RuCl(CO)", "formula": "RuCOCl", "face": "RuAl(100)", "about": "Part of a network of reactions for the thermal atomic layer deposition of RuAl on itself. The slab was cut from the crystal at rev-vdW-DF2's lattice (a = 2.993 Å), and is 8.8 Å thick, with its lowest 57% of atoms held and Al outermost. In rev-vdW-DF2 it had the lowest surface energy of 8 endings of 5 low-index faces that aren't polar, each in its smallest cell, at chemical potentials midway between those of the film's equilibria with its two neighbouring solids. In rev-vdW-DF2's tests of this slab with Cl, CO and an adatom, a finer k-mesh than the energies' moved an energy of adsorption by up to 0.02 eV (0.9%), a wider cell (where the site was the same) by 0.02 eV (0.9%), and more held layers by 0.02 eV (1.2%), where the percentages are of those energies' mean size.", "method": "Plane-wave PAW DFT. rev-vdW-DF2 made the structures and vibrations, from starts that learned potentials proposed, and r²SCAN+rVV10, optB88-vdW and RPBE are single points on those structures. optB88-vdW is close kin to rev-vdW-DF2, so their agreement shows little, and RPBE has no dispersion, so it binds large fragments too weakly. A star marks what is adsorbed. Each fragment is alone in its cell on a clean face, where a film that grows is crowded and rough. Energies are electronic, with no zero-point energy unless they say so. The slab is Al48Ru36, with its lowest 48 atoms held, in a cell of 1.07 nm² by 25 Å, with a dipole correction. Its k-mesh is 2×2 shifted for structures and 3×3 for energies, which are extrapolated from a Gaussian smearing of 0.2 eV. Each energy had a search for lower electronic states. rev-vdW-DF2's also tested for a magnet, and the other methods have spin only where it found one. Free molecules and solids were relaxed in rev-vdW-DF2 too, in cells and meshes of their own, and each method has one cutoff for them and the slab. Atoms count as bonded within 1.22 times the sum of their covalent radii plus 0.1 Å, and hollows of different stacking aren't told apart. Wavenumbers are with the slab held still, so by the reduced mass the stretch of a bond to one of its atoms is too low, by up to about half where that atom is much the lighter.", "search": "The learned potential PET-MAD relaxed 112 starts, which were made by docking it at random sites. It then tried 64 changes to the lowest. Another learned potential relaxed 144 more starts. DFT relaxed 5 of the proposed structures.", "known_errors": ["Against 9 binding energies of H, O and small molecules on Ru, Rh and Ir, derived from measurements, the mean absolute error was 0.33 eV (29% of the mean size) in rev-vdW-DF2, 0.49 (43%) in r²SCAN+rVV10, 0.33 (29%) in optB88-vdW and 0.29 (25%) in RPBE. In rev-vdW-DF2, all of them were too strong. RPBE's error is mostly that of NH₃ and two alkanes, which it binds too weakly or not at all. In rev-vdW-DF2, 7 differences between them of over 0.2 eV (0.61 on average) were 25% off, and 100% had the right sign. So rev-vdW-DF2 missed our pass mark (0.2 eV and 25%, with differences under 50% off and 85% right in sign). Trends between faces are barely tested. No measured case had a halogen, a precursor or a large ligand, or was on Mo or a compound.", "In all 26 whole reactions that were checked against tabulated enthalpies (of metal halides, carbonyls and RuO₄), all four methods put the way from the gaseous precursor to the film too far uphill, by a mean 1.6 to 1.9 eV a molecule (47% to 57% of the mean size). Their spread doesn't show this error, and how it's shared among the steps is unknown.", "A random 75 early fragments were searched again, about three times as hard and from another seed. In rev-vdW-DF2 that found a state over 0.1 eV lower (3% of a mean formation energy) in 6 of them, by at most 0.8 eV. The larger ones among them had had about 50 to 65 starts on PET-MAD, where later ones have 112."], "first_starts_that_became_something_else_on_PET-MAD": {"Ru(CO)* + Cl*": 1}, "formation_energy_eV": {"reaction": "Ru(solid) + CH4(g) + H2O(g) + HCl(g) → RuCl(CO)* + 3.5 H2(g)", "rev-vdW-DF2": 0.2, "r²SCAN+rVV10": 0.53, "optB88-vdW": -0.08, "RPBE": 0.45, "range": "0.61 eV, 194% of their mean size (0.61 eV without RPBE)", "signs": "differ"}, "in_rev-vdW-DF2": {"bonded": "Ru to 4 Al and 1 Ru; C to 1 Al; Cl to 1 Al", "bonds_to_the_slab_Å": {"Ru1–Al(s)": [2.51, 2.57, 2.58, 2.82], "Ru1–Ru(s)": [3.06], "C2–Al(s)": [2.4], "Cl4–Al(s)": [2.35]}, "own_bonds_Å": {"Ru1–C2": 1.84, "C2–O3": 1.18, "Ru1–Cl4": 2.44}, "bader_charge_e": -2.12, "bader_charges_e": {"Ru1": -0.8, "C2": 0.58, "O3": -1.14, "Cl4": -0.75}, "work_function_eV": {"clean": 3.36, "with_it": 4.48}, "d_band_centre_of_the_bonded_atoms_when_clean_eV": -1.24, "largest_move_of_a_slab_atom_Å": 0.17, "poses_and_their_eV_above_it_on_the_structures_mesh": [["Ru to 4 Al and 1 Ru; C to 1 Al; Cl to 1 Al", 0.0], ["Ru to 3 Al; C to 1 Al; O to 1 Al; Cl to 1 Al", 0.03]], "structure_Å": "Ru1 0.00 0.00 1.71; C2 -1.63 -0.38 2.47; O3 -2.64 -0.63 3.04; Cl4 2.27 0.46 2.47; Ru(s) 0.17 0.04 -1.34; Al(s) 0.51 -1.97 0.14; Al(s) -0.29 2.02 0.14; Al(s) 2.28 0.46 0.13; Al(s) -1.87 -0.37 0.08"}, "run_times": ["a search for a fragment's poses with the learned potential PET-MAD (88 atoms): 343 s on 16 vCPUs (AMD EPYC).", "relaxations with a learned potential, and not DFT (88 atoms): 24 s on one shared H100.", "rev-vdW-DF2 relaxation of a slab, 6 runs (84 to 88 atoms): 28 to 229 s each on 16 vCPUs (AMD EPYC, Intel Xeon).", "rev-vdW-DF2 single point on a slab, with a search for lower electronic states, 4 runs (84 to 88 atoms): 19 to 241 s each on 16 vCPUs (AMD EPYC).", "r²SCAN+rVV10 single point on a slab, with a search for lower electronic states, 2 runs (84 to 88 atoms): 89 to 120 s each on 16 vCPUs (AMD EPYC).", "optB88-vdW single point on a slab, with a search for lower electronic states, 2 runs (84 to 88 atoms): 38 to 42 s each on 16 vCPUs (AMD EPYC).", "RPBE single point on a slab, with a search for lower electronic states, 2 runs (84 to 88 atoms): 21 to 38 s each on 16 vCPUs (AMD EPYC).", "rev-vdW-DF2 force constants of an adsorbate by finite differences in the DFT code (88 atoms): 703 s on 16 vCPUs (Intel Xeon)."]}